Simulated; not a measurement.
{"formula": "Y2FeIr4Si3", "space_group": "P-4m2", "property": "magnetocrystalline anisotropy and orbital moments", "method": {"name": "r²SCAN with spin–orbit coupling, in the projected form, by second variation, summed by tetrahedra", "program": "dft", "known_error": "On 20 ferromagnetic metals in our tests, given their measured structures and orders, it had the measured easy direction for 16 and the anisotropy constant within a factor of two for 10, but another order can reverse its sign. r²SCAN has no unique form for spins that can tilt. On 60 random magnets with small cells, in the DFT code but with smearing, older PAW data and coarser k-meshes, the spin–orbit part in its multicollinear form, which we trust less, differed from the projected form's by a median of 21%, and had the other sign for 6. In the projected form, second variation came within 10% of self-consistent runs for 56 of the 58 of those that had both."}, "notes": ["In the calculated order, spins are opposed in all of the Fe–Fe pairs at 4.09 Å and in none at 5.79 Å. The real crystal's pattern can be another.", "With so heavy an element, second variation can be a third off a self-consistent result.", "The anisotropy is for 0 K, and includes the dipolar energy. We haven't tested the orbital moments against measurements.", "The remaining notes are on the crystal's structure and ground state.", "r²SCAN puts the magnetic metals Cr, Fe and Co too low in energy beside many of their compounds, so one that has been made can seem unstable, most of all where that element is among its competing phases.", "r²SCAN can give a metal moments that are too large, or that the real one lacks, and can choose the wrong order."], "structure": {"cell": {"a": 4.092, "c": 9.913}, "sites": [["Y", "2g", 0, 0.5, 0.2498], ["Fe", "1a", 0, 0, 0], ["Ir", "1c", 0.5, 0.5, 0.5], ["Ir", "1d", 0, 0, 0.5], ["Ir", "2g", 0, 0.5, 0.8676], ["Si", "1b", 0.5, 0.5, 0], ["Si", "2g", 0, 0.5, 0.6298]], "relaxed_in": "r²SCAN", "starting_structure": "a calculated one from the Alexandria database"}, "values": {"anisotropy_constant_MJ_per_m3": 5.58, "anisotropy_energy_meV_per_magnetic_atom": 5.8, "easy_axis": "c", "direction_is_clear_of_the_k_point_error": true, "orbital_moments_μB": {"spins along c": {"Fe": 0.084}, "spins along a": {"Fe": 0.08}}}, "ground_state": {"method": "r²SCAN", "program": "dft", "energy_above_hull_meV_per_atom": 6, "magnetic_order": "antiferromagnetic"}, "notes_on_the_results": {"notes": ["Spin–orbit coupling is added to the collinear state by second variation. In r²SCAN the spin moments within atomic spheres are Fe ±2.83 μB.", "The easy axis is c. Spins at right angles to it, along a, cost 5.78 meV per magnetic atom more, so K = 5.58 MJ/m³, to within about 0.07 from the k-points and how they are summed.", "In meV per magnetic atom, the energy along a less that along c is made of +5.84 from spin–orbit coupling in second variation with smearing, −0.07 from removing the smearing and +0.01 from the dipolar fields between the atoms (without a sample's shape). Half the change in each element's spin–orbit energy is Y −0.01, Fe +0.32, Ir +5.02, Si −0.02. That splits what two elements cause together equally between them, and would add up to the first part if second order were exact.", "Orbital moments are means over a site's atoms, projected on orthogonalised (Löwdin) atomic orbitals, in second variation, and positive where parallel to the atom's spin.", "The dipolar part is summed over the spin density of the run without spin–orbit coupling. It leaves out each atom's field on itself, taking an atom to be all the points that lie nearest to it.", "In its projected form, r²SCAN sees the spin density only along the direction that is being tested, so a tilt of the spins away from that direction has no exchange field.", "The finest k-mesh has 1,176 points. The directions' energies are summed on it by tetrahedra, which have no smearing but converge more slowly with the k-mesh. The density, the spin and orbital moments and the elements' shares have a Gaussian smearing of 0.1 eV. The PAW data and the cutoff, of 627 eV, are the defaults of the DFT code."]}, "run_times": {"this_property": ["r²SCAN single point (20 atoms, 147 k-points, spin-polarised): 31 s on 8 vCPUs (Intel Xeon).", "NumPy and SciPy, dipolar sum over the spin density: 10 s on 8 vCPUs (Intel Xeon).", "r²SCAN single point with force-theorem magnetic anisotropy, continued from the converged state (20 atoms, 147 k-points, 1,176-point k-mesh for the non-self-consistent bands, spin-polarised): 4.9 min on 8 vCPUs (Intel Xeon).", "Together these used 44 vCPU-minutes."]}}